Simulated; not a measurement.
{"formula": "NaV2O4", "space_group": "Pmc2_1", "property": "refractive index and optical absorption", "method": {"name": "r²SCAN+U by independent particles, moved to HSE06's gap, without excitons, local fields, phonons or spin–orbit coupling", "program": "dft", "known_error": "We have no test on magnets, and in our tests on 54 other crystals with direct gaps over 1.2 eV, it missed the refractive index measured below the gap by 3% on average."}, "notes": ["HSE06 can hold up moments and open a false gap in a compound that is really a metal, as many with one d electron or a mixed valence are.", "The onsets share the error of HSE06's gap. In our tests on seven magnetic oxides of Ti or V, HSE06's gap was 0.9 to 2.2 eV wider than the measured one.", "Coordinates of k are in the reciprocal axes of the conventional cell.", "The remaining notes are on the crystal's structure and ground state.", "In our tests on oxides, the gap in r²SCAN with a U missed measured ones by 0.5 eV on average, and was about as often too wide as too narrow.", "r²SCAN+U can choose the wrong magnetic order, or give one to a crystal that really has none.", "With a U, an order of the d orbitals can distort a crystal far more than it really does."], "caution": "Some of these results are doubtful; see the notes after them.", "structure": {"cell": {"a": 2.96, "b": 10.623, "c": 9.018}, "sites": [["Na", "2a", 0, 0.0988, 0], ["Na", "2b", 0.5, 0.3996, 0.4891], ["V", "2a", 0, 0.1422, 0.6802], ["V", "2a", 0, 0.3539, 0.1647], ["V", "2b", 0.5, 0.1424, 0.3263], ["V", "2b", 0.5, 0.3634, 0.8111], ["O", "2a", 0, 0.0366, 0.2627], ["O", "2a", 0, 0.2671, 0.3567], ["O", "2a", 0, 0.3274, 0.6718], ["O", "2a", 0, 0.3962, 0.9663], ["O", "2b", 0.5, 0.1039, 0.5286], ["O", "2b", 0.5, 0.1766, 0.8203], ["O", "2b", 0.5, 0.2296, 0.1358], ["O", "2b", 0.5, 0.4598, 0.2326]], "relaxed_in": "r²SCAN+U (U = 1 eV on V)", "starting_structure": "a calculated one from the Materials Project"}, "values": {"refractive_index_at_long_wavelengths": 2.69, "electronic_permittivity": 7.22, "refractive_index_at_589_nm": 2.5, "refractive_index_at_589_nm_by_polarisation": {"along a": 2.88, "along b": 2.22, "along c": 2.6}, "birefringence_at_long_wavelengths": 0.374, "birefringence_at_589_nm": 0.657, "abbe_number": null, "onset_of_direct_absorption_at_1_per_μm_eV": 1.51, "onset_above_band_gap_eV": 0.06, "onset_of_direct_absorption_at_10_per_μm_eV": 1.68, "direct_absorption_at_589_nm_per_μm": 44, "efficiency_of_an_ideal_solar_cell_0.5_μm_thick_by_direct_absorption_percent": 30.2}, "ground_state": {"method": "r²SCAN+U", "program": "dft", "energy_above_hull_meV_per_atom": 0, "magnetic_order": "ferromagnetic"}, "notes_on_the_results": {"notes": ["Every transition is moved up by 0.97 eV, which makes the least direct gap 1.51 eV, as in HSE06. The band gap in HSE06 is 1.45 eV, and without phonons nothing is absorbed between the two.", "The transition across r²SCAN+U's least direct gap, at a point near k = (0.37, 0, 0), is weak: its Kane energy 2|p|²/m is 0.07 eV, as a mean over polarisations (0.08 along a, 0.00 along b and 0.13 along c). No transition at that point up to 3.0 eV higher has a mean Kane energy of 1 eV.", "The polarisations' onsets lie close together: their spread, from where one reaches 1 per μm to where all do, is 0.03 eV.", "Up to 9 eV, the mean ε₂, smoothed by 0.1 eV, has peaks of 10 at 2.0 eV, 4.9 at 5.7 eV and 6.4 at 8.0 eV.", "Light of 589 nm lies above the direct gap, so the index there is the real part of a complex one, which we haven't tested and which can change fast with the wavelength. The mean index doesn't rise from 656 nm to 486, where it is 3.39 and 1.75, so it has no Abbe number.", "Sunlight (AM1.5G) offers 30.8 mA/cm² above the band gap of 1.45 eV, of which a film 500 nm thick on a mirror, with no reflection at its front, absorbs 28.5 by direct transitions. With only the radiative loss of a perfect absorber with that gap, a film's efficiency would be 30.2%. That is as uncertain as the absorption near the edge.", "The shift exceeds the gap that it corrects, so the strength of the absorption near the edge is uncertain. Where that absorption is strong, the index is uncertain too, even at long wavelengths. In a magnet one shift for all transitions is crude, and those within an ion's own shell, which colour many such crystals, are missing.", "The remaining notes are on the crystal's structure and ground state.", "The crystal's structure is within 0.1 Å of space group Pnma.", "The crystal's relaxation began in space group Pnma with 28 atoms in the primitive cell, and didn't keep that symmetry."]}, "run_times": {"this_property": ["HSE06 single point with band energies (28 atoms, 24 k-points, bands at 9 k-points, spin-polarised): 2.3 min on 16 vCPUs (AMD EPYC).", "r²SCAN+U single point with independent-particle optics (28 atoms, 160 k-points, 80-point k-mesh for the optics, 233 bands, k·p interpolation between the k-points, spin-polarised): 2.0 min on 16 vCPUs (AMD EPYC).", "r²SCAN+U single point with independent-particle optics (28 atoms, 160 k-points, 1 k-point for the optics, 74 empty bands, spin-polarised): 1.9 min on 16 vCPUs (AMD EPYC).", "Together these used 1.7 vCPU-hours."]}}